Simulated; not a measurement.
{"formula": "In2SnSe", "space_group": "I-42d", "property": "surface energy and work function", "of": {"face": "(1 1 0)", "termination": "In2SnSe, with In2SnSe at 2.24 Å beneath it as cut"}, "method": {"name": "r²SCAN+rVV10 on a slab", "program": "dft", "known_error": "In our r²SCAN tests, work functions were 0.2 eV too low on average and up to 0.7 (37 faces of 16 crystals), and five elements' mean surface energies within 21% of measurement; compounds' are untested."}, "notes": ["The surface stress is rough: in our test on one face of a metal, it went from 0.8 to 1.9 N/m with the mesh and the thickness.", "The cut breaks 3.4 In–Se (2.76 Å) and 3.4 In–Sn (2.78 Å) bonds per nm², for the two new faces together.", "The slab is bare and stoichiometric. A learned potential (PET-OMat) chose its cut and starting positions, from which r²SCAN+rVV10 relaxed it. A reconstruction may have been missed, and no other thickness was tried.", "The values leave out spin–orbit coupling."], "caution": "Some of these results are doubtful; see the notes after them.", "values": {"surface_energy_J_per_m2": 0.49, "work_function_eV": null, "tensile_surface_stress_averaged_over_directions_N_per_m": 0.6, "outer_atoms_move_out_from_slab_middle_A": {"In": -0.56, "Sn": 0.65, "Se": -0.1}}, "structure": {"cell": {"a": 6.34, "c": 12.959}, "sites": [["In", "8d", 0.2526, 0.25, 0.125], ["Sn", "4a", 0, 0, 0], ["Se", "4b", 0, 0, 0.5]], "relaxed_in": "r²SCAN+rVV10", "starting_structure": "a calculated one from the Alexandria database", "slab": {"atoms": 24, "thickness_A": 13.4, "surface_cell": {"a": 7.88, "b": 7.88, "gamma": 110.6}}}, "ground_state": {"method": "r²SCAN+rVV10", "program": "dft", "energy_above_hull_meV_per_atom": 54, "magnetic_order": "none"}, "notes_on_the_results": {"notes": ["The crystal has next to no gap, but the slab has one of 0.56 eV, and its Fermi level is taken at the middle of that. So its levels are unreliable, and aren't given as values.", "The remaining notes are on the crystal's structure and ground state.", "The ground state's bands, in r²SCAN+rVV10, touch or overlap only slightly, and that functional can close a real gap."]}, "run_times": {"this_property": ["The learned potential PET-OMat, first guess at the structure, which DFT may not use (8 atoms): 8 s on 4 vCPUs (AMD EPYC).", "The learned potential PET-OMat, screening and relaxations of candidate slabs, 3 runs (at most 112 atoms): from 48 s (1 face) to 4.0 min (13 faces) on 16 vCPUs, summing to 6.1 min.", "r²SCAN+rVV10 relaxation in a fixed cell (24 atoms, 25 k-points, cell with vacuum, 5 steps): 81 s on 16 vCPUs (AMD EPYC).", "r²SCAN+rVV10 relaxation in a fixed cell (16 atoms, 36 k-points, cell with vacuum, 5 steps): 2.9 min on 4 vCPUs (Intel Xeon 6975P-C).", "r²SCAN+rVV10 single point (24 atoms, 49 k-points, cell with vacuum): 6 s on one H100 GPU.", "r²SCAN+rVV10 single point, 3 runs: from 19 s (8 atoms, 735 k-points) to 38 s (16 atoms, 81 k-points, cell with vacuum) on 16 vCPUs (AMD EPYC), summing to 83 s.", "r²SCAN+rVV10 single point with band energies (24 atoms, 49 k-points, bands at 20 k-points, cell with vacuum): 7 s on one H100 GPU.", "r²SCAN+rVV10 single point with band energies, 3 runs (cell with vacuum): from 42 s (16 atoms, 81 k-points, bands at 16 k-points) to 4.0 min (48 atoms, 35 k-points, bands at 17 k-points) on 16 vCPUs (AMD EPYC), summing to 8.3 min.", "r²SCAN+rVV10 relaxation in a fixed cell, 3 runs (cell with vacuum): from 3.0 min (48 atoms, 18 k-points, 8 steps) to 4.8 min (48 atoms, 20 k-points, 7 steps) on 16 vCPUs, summing to 11 min.", "r²SCAN+rVV10 single point, 6 runs: from 46 s (8 atoms, 756 k-points) to 3.0 min (48 atoms, 35 k-points, cell with vacuum) on 16 vCPUs (AMD EPYC), summing to 11 min.", "Together these used 11 vCPU-hours and 12 s of an H100.", "These runs were for 5 cuts of its faces together."]}}